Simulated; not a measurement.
{"formula": "CaScZn17", "space_group": "R3m", "property": "relaxed structure and formation energy", "method": {"name": "r²SCAN", "program": "dft", "known_error": "On alloys and other crystals with few anions or none in our tests, it missed measured formation enthalpies by 0.05 eV per atom and volumes by 1.5% on average. Its competing phases and elements may have used any of our builds. Put on one zero, their energies agreed within 0.13 meV per atom in nine of ten, but about one magnetic run in fifty ended in another state."}, "notes": ["A learned potential took the relaxation's first steps, and DFT finished it. No distortion of lower symmetry was looked for, except any that an order of spins or orbitals brings, so the crystal may be unstable against one.", "The hull is built from a list of measured and predicted phases of these elements, in the same method. Most of those were relaxed by a learned potential and then loosely by DFT, which in a few left the potential's cell as it was.", "In our tests the cohesive energies of 22 transition metals missed by 0.4 eV per atom on average, and a compound carries its elements' errors in proportion.", "The states at the Fermi level are averaged over about 0.1 eV.", "A label such as Zn1 counts that element's sites, in the structure's order.", "The formation energy is relative to fcc Ca, hcp Sc (ferromagnetic in r²SCAN, unlike the real metal; the moments lower that metal by about 40 meV per Sc atom) and hcp Zn.", "Our list of phases has no other structure of this formula, so none was compared."], "values": {"formation_energy_eV_per_atom": -0.206, "energy_above_hull_meV_per_atom": 19, "cohesive_energy_eV_per_atom": 1.84, "band_gap_eV": 0.0, "states_at_fermi_level_per_eV_per_atom": 0.24, "unenhanced_sommerfeld_coefficient_mJ_per_K2_per_mol_of_atoms": 0.57, "density_g_per_cm3": 6.83, "volume_Å3_per_atom": 15.32, "magnetic_order": "none", "dimensions_of_bonding": 3, "is_polar": true, "nearest_neighbours_Å": {"Zn–Zn": 2.51, "Sc–Zn": 2.98, "Ca–Zn": 3.11}, "neighbours": {"Ca": "19 Zn at 3.11 to 3.35 Å", "Sc": "19 Zn at 2.98 to 3.45 Å", "Zn1": "13 Zn at 2.59 to 2.96 Å and 1 Sc at 2.98 Å", "Zn2": "13 Zn at 2.59 to 2.92 Å and 1 Ca at 3.11 Å", "Zn3": "9 Zn at 2.51 to 2.76 Å, 1 Ca at 3.18 Å and 2 Sc at 3.24 and 3.45 Å", "Zn4": "10 Zn at 2.54 to 2.69 Å, 1 Ca at 3.35 Å and 1 Sc at 3.36 Å [icosahedron]", "Zn5": "9 Zn at 2.51 to 2.87 Å, 1 Sc at 3.14 Å and 2 Ca at 3.34 and 3.35 Å [distorted icosahedron]", "Zn6": "10 Zn at 2.54 to 2.96 Å, 1 Sc at 3.09 Å and 1 Ca at 3.12 Å"}, "lowest_mixture_of_other_formulas": [{"formula": "Ca4Zn51", "space_group": "R-3", "share_of_atoms": 0.724, "formation_energy_eV_per_atom": -0.196, "structure_is_from": "the Materials Project"}, {"formula": "Sc3Zn17", "space_group": "Im-3", "share_of_atoms": 0.165, "formation_energy_eV_per_atom": -0.263, "structure_is_from": "the Materials Project"}, {"formula": "ScZn3", "space_group": "Pnma", "share_of_atoms": 0.112, "formation_energy_eV_per_atom": -0.359, "structure_is_by_analogy": true}], "energy_above_that_mixture_meV_per_atom": 19}, "structure": {"cell": {"a": 8.826, "c": 12.944}, "sites": [["Ca", "3a", 0, 0, 0.0008], ["Sc", "3a", 0, 0, 0.3302], ["Zn", "3a", 0, 0, 0.5602], ["Zn", "3a", 0, 0, 0.7603], ["Zn", "9b", 0.1654, 0.8346, 0.1495], ["Zn", "9b", 0.168, 0.832, 0.4975], ["Zn", "9b", 0.1741, 0.8259, 0.8442], ["Zn", "18c", 0.0358, 0.3668, 0.3304]], "relaxed_in": "r²SCAN", "before_relaxation": {"source": "a calculated one from the Alexandria database", "space_group": "R3m", "cell": {"a": 8.964, "c": 13.123}, "sites": [["Ca", "3a", 0, 0, 0], ["Sc", "3a", 0, 0, 0.3307], ["Zn", "3a", 0, 0, 0.5586], ["Zn", "3a", 0, 0, 0.7604], ["Zn", "9b", 0.1657, 0.8343, 0.1477], ["Zn", "9b", 0.1695, 0.8305, 0.4981], ["Zn", "9b", 0.1761, 0.8239, 0.8449], ["Zn", "18c", 0.0349, 0.3655, 0.3304]]}}, "notes_on_the_results": {"notes": ["No lower state came from starting with parallel spins."]}, "run_times": {"relaxation_and_ground_state": ["The learned potential PET-MAD, first guess at the structure, which DFT may not use (19 atoms): 13 s on 4 vCPUs (AMD EPYC).", "r²SCAN single point, 2 runs (19 atoms): 17 s (112 k-points, light settings) and 18 s (32 k-points, spin-polarised) on 4 vCPUs (AMD EPYC).", "r²SCAN single point, 3 runs (19 atoms): from 13 s (112 k-points, spin-polarised, light settings) to 19 s (400 k-points) on 16 vCPUs (AMD EPYC), summing to 45 s.", "r²SCAN relaxation (19 atoms, 175 k-points, 4 steps): 20 s on 16 vCPUs (AMD EPYC).", "r²SCAN single point with band energies (19 atoms, 175 k-points, bands at 98 k-points): 24 s on 16 vCPUs (AMD EPYC).", "Together these used 27 vCPU-minutes."]}}